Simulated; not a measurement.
{"material": "amorphous SiO₂/largely crystalline HfO₂ with an oxide layer of Ca", "family": "dipole layers between amorphous silica and largely crystalline hafnia", "design": {"dopant": "Ca", "codopant": null, "share": 50}, "added_cations_1e14_per_cm2": {"Ca": 7.26}, "method": "Learned potentials made this structure. NEP89 quenched the two films, and PET-MAD relaxed them, and then, with every mass set to 25 u, melted the middle of the stack at 5000 K, held it at 3200 K for 4.5 ps, cooled it to 1400 K in 9 ps and then to 100 K, and relaxed it. r²SCAN at 500 eV (PAW, Γ point, dipole correction) then relaxed it for up to 12 steps, towards 0.12 eV/Å. Atoms tagged 0 stayed where the potentials put them, and those tagged 2 moved as one body. The undoped stacks' and crystalline oxides' values were calculated beforehand in the DFT code, with the same PAW files. A threshold shift is the vacuum step of a blank, which is the same stack with a layer of HfO₂, less this stack's.", "check_against_measurements": "This method missed its check: for six elements, differences between mean shifts were 0.32 V off, where 0.25 was allowed and predicting no change gives 0.44. That supports a large change's direction, and not its size. The other quantities are unchecked. No measured shift was compared for Ca.", "limits": "There is no silicon channel, gate metal or fixed charge, and the layer was put at the interface by hand. The potentials have no explicit long-range electrostatics. PET-MAD's energies favour large dipoles more than r²SCAN's do, so it probably exaggerates differences between layers. The slab's free faces can set its gap. The melt's height is fixed by an assumed volume for each oxide, which the added thickness mostly repeats.", "note": "This is one small glass. Its step scatters from glass to glass by 0.6 to 1.2 V, depending on the layer, so only the mean of many is a prediction. A state's shares are as the DFT code divides it among the atoms, and another division would give other shares.", "zero_of_the_shifts": "The blank only adds HfO₂ to HfO₂, which should shift nothing, yet its vacuum step lies 0.26 ± 0.05 V from that of the stack with no layer, for an unknown cause. So the zero of these shifts is unsure by about that much, and those from the blank were mostly more negative than the measured ones.", "threshold_shift_of_all_cells_V": {"mean": -0.842, "standard_error": 0.079, "cells": 128, "mean_from_the_stack_with_no_layer": -0.578}, "r2SCAN": {"vacuum_step_hafnia_less_silica_eV": -0.709, "slab_gap_eV": 4.221, "highest_filled_state_shares": {"O": 0.95, "Si": 0.02, "Hf": 0.02, "Ca": 0.01}, "lowest_empty_state_shares": {"O": 0.4, "Si": 0.0, "Hf": 0.6, "Ca": 0.0}, "threshold_shift_V": -0.345, "largest_force_left_eV_per_angstrom": 0.087, "dopants": {"Ca": {"effective_coordination_number": 5.0, "oxygen_bond_angstrom": 2.357, "share_of_its_oxygens_on_Si": 0.63, "share_of_its_oxygens_on_Hf": 0.5}}, "Si_O_Si_bridges": 40, "oxygens_on_one_Si": 16, "O_O_bonds": 0}, "structure_from_the_learned_potentials": {"cell_angstrom": [10.5, 10.5, 29.0], "elements": "O Si O O O Si Si Si Si O O Si O O Si O O Si O O O Si O O O O O Si Si Si O O O O O Si O Si O Si O O O Si Si O O O Si Si O O Si O Si O O O O O O Si O O Si O O O O O O Si Hf O O Hf O Hf O Hf O O Hf O Hf O O O O O Hf Hf Hf O O Hf O O O Hf O Hf O Hf O O O O Hf Hf Hf Hf O Hf O O O Hf O O O O O Hf O Hf O O O O Hf O O O O Hf O O O O O Hf O O Ca O O O O O Ca Ca Ca O O Ca Ca Ca Ca O", "tags": "0001011010000111101011011110001101000101110000011001111010000110010101112222112111222211111122212211222211112211122221122121221111122111212222111111111111111111", "positions_angstrom": [[9.705, 2.914, 5.433], [5.353, 4.503, 6.843], [2.316, 9.972, 5.957], [4.915, 6.598, 14.9], [0.91, 6.389, 7.773], [8.95, 6.068, 12.127], [4.809, 2.618, 11.15], [0.956, 6.766, 6.174], [1.306, 7.063, 12.854], [6.154, 0.969, 8.039], [7.594, 1.298, 5.871], [10.492, 2.656, 8.583], [0.578, 3.699, 7.487], [7.456, 8.496, 10.374], [3.882, 6.787, 16.139], [1.825, 7.448, 10.078], [2.372, 9.984, 10.242], [9.18, 1.547, 6.209], [4.264, 1.886, 9.771], [6.654, 5.392, 6.464], [1.292, 3.415, 11.734], [2.76, 8.523, 10.913], [1.204, 1.643, 8.961], [4.991, 1.742, 12.463], [8.322, 10.338, 12.083], [2.763, 5.554, 16.177], [9.448, 4.537, 12.29], [7.882, 5.614, 7.469], [3.874, 9.891, 6.494], [2.011, 6.292, 8.959], [10.214, 7.038, 12.548], [6.316, 6.09, 10.215], [5.508, 2.968, 6.326], [2.185, 5.803, 12.312], [10.183, 0.298, 5.86], [0.75, 9.684, 6.423], [4.953, 0.424, 5.791], [7.635, 7.081, 9.79], [9.308, 1.839, 7.808], [2.372, 4.522, 11.319], [10.295, 0.043, 10.43], [3.867, 3.961, 11.496], [0.666, 5.363, 5.351], [6.073, 1.426, 6.473], [3.725, 6.947, 6.656], [9.153, 5.271, 6.625], [5.13, 4.514, 8.464], [2.094, 4.901, 9.754], [10.186, 3.35, 11.511], [10.303, 4.247, 6.166], [4.221, 5.457, 6.199], [9.893, 3.336, 9.905], [1.1, 0.067, 9.422], [0.241, 10.297, 13.197], [6.313, 4.581, 9.572], [3.804, 10.355, 8.058], [9.68, 1.998, 12.142], [2.442, 7.147, 5.72], [4.506, 8.368, 6.419], [0.769, 9.697, 8.056], [0.193, 8.203, 5.957], [9.83, 0.392, 12.042], [5.705, 10.322, 10.138], [7.91, 7.113, 8.12], [4.909, 0.551, 9.008], [1.947, 8.462, 12.336], [7.689, 4.542, 8.691], [6.209, 3.41, 10.667], [3.37, 6.848, 8.253], [4.259, 8.205, 11.329], [8.854, 6.279, 10.515], [5.804, 9.578, 15.261], [0.902, 6.452, 23.211], [0.894, 2.449, 21.643], [0.902, 4.975, 21.827], [4.4, 1.198, 23.223], [8.24, 0.65, 18.343], [2.516, 10.05, 17.931], [2.652, 5.301, 23.643], [1.017, 2.309, 19.418], [2.759, 6.308, 19.587], [7.953, 8.636, 17.914], [6.15, 3.861, 22.117], [6.152, 0.049, 23.649], [0.898, 1.194, 23.222], [7.898, 10.228, 21.829], [5.906, 1.169, 19.181], [2.641, 3.607, 20.004], [2.578, 8.806, 20.019], [6.074, 0.469, 16.156], [6.051, 4.939, 18.414], [4.361, 2.378, 19.553], [7.9, 6.45, 23.214], [4.397, 7.698, 21.635], [0.9, 10.23, 21.821], [2.586, 4.887, 18.088], [2.649, 2.491, 23.597], [7.895, 2.451, 21.637], [0.572, 0.641, 18.398], [9.683, 9.74, 17.96], [6.153, 7.74, 23.591], [7.899, 1.199, 23.221], [4.401, 10.226, 21.834], [2.65, 3.859, 22.121], [9.631, 3.099, 19.818], [4.381, 3.678, 17.959], [0.969, 8.587, 17.996], [7.532, 6.103, 17.82], [6.15, 9.112, 22.119], [9.649, 9.115, 22.107], [6.351, 9.956, 18.058], [0.667, 7.266, 16.263], [2.871, 1.136, 19.212], [4.401, 6.445, 23.218], [2.644, 7.743, 23.588], [9.642, 2.495, 23.599], [7.896, 7.7, 21.628], [0.871, 7.329, 19.6], [10.068, 9.051, 16.024], [9.651, 5.306, 23.641], [4.399, 4.974, 21.828], [7.516, 3.527, 17.915], [9.65, 7.746, 23.578], [4.351, 7.691, 19.52], [4.397, 2.447, 21.638], [2.649, 9.112, 22.113], [4.374, 9.41, 18.362], [1.146, 3.496, 17.868], [0.896, 6.084, 17.934], [6.253, 8.861, 19.934], [7.875, 7.35, 19.511], [9.651, 0.051, 23.639], [6.15, 5.299, 23.641], [9.572, 6.292, 19.711], [9.679, 8.873, 19.9], [7.752, 2.288, 19.4], [2.646, 0.049, 23.642], [6.017, 6.325, 19.865], [7.9, 4.978, 21.826], [0.902, 7.7, 21.624], [6.147, 2.492, 23.592], [9.648, 3.863, 22.122], [6.117, 3.616, 20.037], [6.941, 9.021, 14.25], [7.332, 6.972, 15.701], [2.724, 0.505, 16.245], [7.699, 6.488, 13.031], [4.533, 9.954, 14.3], [9.559, 6.268, 15.904], [1.418, 7.318, 14.41], [9.507, 4.814, 17.803], [5.406, 6.66, 12.596], [5.895, 10.053, 12.282], [4.587, 6.417, 17.67], [2.932, 8.125, 16.35], [9.116, 8.846, 13.836], [7.906, 10.456, 9.73], [2.214, 9.6, 14.467], [4.362, 1.573, 15.177], [5.832, 8.549, 16.504]]}, "structure_after_r2SCAN": {"cell_angstrom": [10.5, 10.5, 29.0], "elements": "O Si O O O Si Si Si Si O O Si O O Si O O Si O O O Si O O O O O Si Si Si O O O O O Si O Si O Si O O O Si Si O O O Si Si O O Si O Si O O O O O O Si O O Si O O O O O O Si Hf O O Hf O Hf O Hf O O Hf O Hf O O O O O Hf Hf Hf O O Hf O O O Hf O Hf O Hf O O O O Hf Hf Hf Hf O Hf O O O Hf O O O O O Hf O Hf O O O O Hf O O O O Hf O O O O O Hf O O Ca O O O O O Ca Ca Ca O O Ca Ca Ca Ca O", "tags": "0001011010000111101011011110001101000101110000011001111010000110010101112222112111222211111122212211222211112211122221122121221111122111212222111111111111111111", "positions_angstrom": [[9.705, 2.914, 5.433], [5.353, 4.503, 6.843], [2.316, 9.972, 5.957], [4.599, 6.15, 14.727], [0.91, 6.389, 7.773], [8.95, 5.93, 12.042], [4.831, 2.638, 11.107], [0.956, 6.766, 6.174], [1.202, 6.958, 12.724], [6.154, 0.969, 8.039], [7.594, 1.298, 5.871], [10.492, 2.656, 8.583], [0.578, 3.699, 7.487], [7.614, 8.4, 10.494], [3.562, 6.194, 15.967], [1.799, 7.442, 10.071], [2.306, 9.984, 10.279], [9.18, 1.547, 6.209], [4.287, 1.888, 9.737], [6.654, 5.392, 6.464], [1.387, 3.293, 11.652], [2.71, 8.519, 10.925], [1.204, 1.643, 8.961], [4.957, 1.732, 12.383], [8.168, 10.448, 12.034], [2.491, 4.914, 15.944], [9.578, 4.467, 12.307], [7.882, 5.614, 7.469], [3.874, 9.891, 6.494], [2.011, 6.292, 8.959], [10.146, 7.027, 12.302], [6.278, 6.104, 10.182], [5.508, 2.968, 6.326], [2.119, 5.733, 12.2], [10.183, 0.298, 5.86], [0.75, 9.684, 6.423], [4.953, 0.424, 5.791], [7.649, 7.02, 9.793], [9.308, 1.839, 7.808], [2.394, 4.464, 11.237], [10.234, 0.036, 10.435], [3.917, 4.002, 11.39], [0.666, 5.363, 5.351], [6.073, 1.426, 6.473], [3.725, 6.947, 6.656], [9.153, 5.271, 6.625], [5.13, 4.514, 8.464], [2.079, 4.869, 9.688], [10.272, 3.247, 11.533], [10.303, 4.247, 6.166], [4.221, 5.457, 6.199], [9.884, 3.252, 9.945], [1.05, 0.07, 9.433], [0.004, 10.037, 13.203], [6.313, 4.585, 9.566], [3.804, 10.355, 8.058], [9.834, 1.923, 12.272], [2.442, 7.147, 5.72], [4.506, 8.368, 6.419], [0.769, 9.697, 8.056], [0.193, 8.203, 5.957], [9.73, 0.328, 12.063], [5.686, 10.213, 10.075], [7.91, 7.113, 8.12], [4.909, 0.551, 9.008], [1.908, 8.369, 12.351], [7.689, 4.542, 8.691], [6.248, 3.397, 10.641], [3.37, 6.848, 8.253], [4.216, 8.238, 11.316], [8.8, 6.059, 10.434], [5.436, 9.243, 15.103], [0.506, 5.671, 23.013], [0.498, 1.669, 21.445], [0.506, 4.194, 21.629], [4.004, 0.417, 23.025], [7.854, -0.079, 18.24], [2.143, 9.292, 17.88], [2.256, 4.521, 23.445], [0.631, 1.591, 19.226], [2.404, 5.556, 19.336], [7.556, 7.893, 17.719], [5.754, 3.08, 21.919], [5.756, -0.731, 23.452], [0.503, 0.414, 23.025], [7.502, 9.448, 21.631], [5.505, 0.466, 19.012], [2.259, 2.898, 19.78], [2.166, 8.03, 19.81], [5.802, 0.007, 16.121], [5.687, 4.217, 18.177], [3.951, 1.653, 19.37], [7.505, 5.67, 23.016], [4.001, 6.918, 21.438], [0.504, 9.449, 21.624], [2.192, 4.174, 17.821], [2.253, 1.711, 23.4], [7.5, 1.671, 21.44], [0.183, -0.086, 18.242], [9.277, 9.038, 17.81], [5.757, 6.96, 23.393], [7.504, 0.419, 23.024], [4.005, 9.445, 21.636], [2.254, 3.079, 21.924], [9.244, 2.37, 19.629], [4.003, 2.891, 17.66], [0.527, 7.876, 17.805], [7.181, 5.371, 17.606], [5.754, 8.332, 21.921], [9.253, 8.335, 21.91], [5.976, 9.263, 17.923], [0.286, 6.662, 16.046], [2.462, 0.382, 19.18], [4.005, 5.665, 23.02], [2.248, 6.963, 23.39], [9.247, 1.715, 23.401], [7.5, 6.92, 21.43], [0.497, 6.567, 19.386], [9.545, 8.379, 15.838], [9.255, 4.526, 23.443], [4.004, 4.194, 21.63], [7.128, 2.794, 17.707], [9.255, 6.966, 23.38], [4.001, 6.929, 19.327], [4.001, 1.667, 21.44], [2.253, 8.331, 21.916], [4.03, 8.699, 18.286], [0.781, 2.761, 17.644], [0.548, 5.38, 17.669], [5.905, 8.098, 19.757], [7.512, 6.596, 19.323], [9.256, -0.729, 23.441], [5.755, 4.519, 23.444], [9.214, 5.53, 19.476], [9.273, 8.103, 19.713], [7.353, 1.587, 19.218], [2.25, -0.731, 23.444], [5.66, 5.564, 19.663], [7.504, 4.198, 21.628], [0.507, 6.92, 21.427], [5.751, 1.712, 23.394], [9.252, 3.082, 21.924], [5.7, 2.9, 19.823], [6.487, 8.704, 13.971], [7.179, 6.584, 15.672], [2.428, -0.04, 16.348], [7.714, 6.366, 12.959], [4.17, 9.804, 14.248], [9.257, 5.574, 15.696], [1.173, 7.019, 14.3], [9.148, 4.089, 17.517], [5.392, 6.727, 12.619], [5.633, 10.1, 12.245], [4.308, 5.754, 17.458], [2.602, 7.495, 16.338], [8.716, 8.634, 13.542], [7.868, 10.37, 9.733], [1.911, 9.331, 14.466], [4.035, 1.285, 15.591], [5.467, 8.102, 16.251]]}, "run_times": ["melt and quench of 2 cells with the learned potential PET-MAD, 64 runs (160 atoms): 2,224 to 5,007 s each on 4 vCPUs (AMD EPYC, Intel Xeon).", "r²SCAN relaxation, 128 runs (160 atoms): 94 to 841 s each on 16 vCPUs (AMD EPYC, Intel Xeon).", "HSE06 single point, 4 runs (160 atoms): 440 to 697 s each on 16 vCPUs (AMD EPYC, Intel Xeon)."]}